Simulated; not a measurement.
{"step": "Mo(NH)I3* → Mo(HI)NI2*", "face": "β-Mo₂N(001)", "about": "Part of a network of reactions for the thermal atomic layer deposition of Mo2N on itself. The slab was cut from the crystal at rev-vdW-DF2's lattice (a = 4.244, c = 7.987 Å), and is 10.3 Å thick, with its lowest 67% of atoms held and Mo and N outermost. In rev-vdW-DF2 it had the lowest surface energy of 12 endings with the film's own formula, of 8 low-index faces that aren't polar, each in its smallest cell. In rev-vdW-DF2's tests of this slab with Cl, CO and an adatom, a finer k-mesh than the energies' moved an energy of adsorption by up to 0.03 eV (1.3%), a wider cell (where the site was the same) by 0.01 eV (0.4%), and more held layers by 0.01 eV (0.6%), where the percentages are of those energies' mean size. In rev-vdW-DF2 3.5% of the bulk crystal's phonon modes are imaginary, down to 125i cm⁻¹, so it may distort, though this slab didn't. By that functional's static energies this ending would take up more N wherever the film is stable, so a lone fragment here binds to a face that would probably be partly covered. Vibrations are taken on a rigid slab, so by the reduced mass the stretch of a bond to one of its N, other than H's, can be a quarter or more too low. The film is taken to be this form of the crystal, though it may grow in another, or be amorphous.", "method": "Plane-wave PAW DFT in our DFT code. rev-vdW-DF2 made the structures and vibrations, from starts that learned potentials proposed, and r²SCAN+rVV10, optB88-vdW and RPBE are single points on those structures. optB88-vdW is close kin to rev-vdW-DF2, so their agreement shows little, and RPBE has no dispersion, so it binds large fragments too weakly. A star marks what is adsorbed. Each fragment is alone in its cell on a clean face, where a film that grows is crowded and rough. Energies are electronic, with no zero-point energy unless they say so. The slab is Mo72N36, with its lowest 72 atoms held, in a cell of 1.08 nm² by 27.5 Å, with a dipole correction. Its k-mesh is 2×2 shifted for structures and 3×3 shifted for energies, which are extrapolated from a Gaussian smearing of 0.2 eV. Each energy had a search for lower electronic states. rev-vdW-DF2's also tested for a magnet, and the other methods have spin only where it found one. Wavenumbers are with the slab held still, so by the reduced mass the stretch of a bond to one of its atoms is too low, by up to about half where that atom is much the lighter. Reactants and products are each at their lowest found, and apart, from runs that aren't among those timed here. Atoms count as bonded within 1.22 times the sum of their covalent radii plus 0.1 Å, and hollows of different stacking aren't told apart.", "search": "The learned potential PET-MAD began 36 scans and 80 guesses with the bonds half made, and refined the lowest. Another learned potential climbed from 32 copies of the lowest tops. DFT tried 1 of the lowest paths, and a lower one may exist. Moves between sites and conformers are taken to be faster than the step. One calculator jumped between all these structures, which is the likely cause of any warning on its trajectory's energy.", "known_errors": ["Against 15 barriers of small molecules on Ru, Rh, Ir and NiAl, derived from measurements (three are those of functionals that match molecular beams, one of them RPBE), the mean absolute error was 0.41 eV (46% of the mean size) in rev-vdW-DF2, 0.50 (55%) in r²SCAN+rVV10, 0.35 (39%) in optB88-vdW and 0.16 (18%) in RPBE. On average rev-vdW-DF2 put the 7 from the gas 0.56 eV (77%) too low, the 5 splittings on the surface 0.29 eV (31%) too low and the 3 recombinations 0.28 eV (22%) too high. In rev-vdW-DF2, 29 differences between them of over 0.2 eV (0.87 on average) were 58% off, and 86% had the right sign. So rev-vdW-DF2 missed our pass mark (0.2 eV and 25%, with differences under 50% off and 85% right in sign). RPBE met it. Trends between faces are barely tested. No measured case had a halogen, a precursor or a large ligand, or was on Mo or a silicide.", "In all 26 whole reactions that were checked against tabulated enthalpies (of metal halides, carbonyls and RuO₄), all four methods put the way from the gaseous precursor to the film too far uphill, by a mean 1.6 to 1.9 eV a molecule (47% to 57% of the mean size). Their spread doesn't show this error, and how it's shared among the steps is unknown.", "A random 162 steps were searched again on PET-MAD alone, about three times as hard and from another seed. In rev-vdW-DF2 its top was over 0.1 eV lower (about 14% of a typical barrier) in 24, and that much higher in 11. Only 10 of the lower ones were converged saddles that lead to the products, and those were at most 0.5 eV lower.", "As a test of the program alone, VASP made r²SCAN+rVV10 single points on the same structures for 1099 steps of smaller fragments without spin. Its barriers differed from our DFT code's by a mean 0.004 eV (0.6% of their mean size), and by at most 0.03."], "outcome": "On the lowest proposed path DFT couldn't converge this step's saddle, so the barrier is only an estimate, which may be too high or too low. The top is no stationary point: DFT relaxed it with its reacting coordinates held where PET-MAD's path was highest, and with springs on any other bond within the adsorbate that was about to part. ", "reaction_energy_eV": {"rev-vdW-DF2": 1.96, "r²SCAN+rVV10": 2.12, "optB88-vdW": 1.94, "RPBE": 2.11, "range": "0.18 eV, 9% of their mean size (0.18 eV without RPBE)", "signs": "agree"}, "in_rev-vdW-DF2": {"apart": {"Mo(NH)I3*": "Mo to 4 Mo; I to 1 Mo (×3); N to 1 Mo", "Mo(HI)NI2*": "Mo to 3 Mo; I to 2 Mo (×2); I to 1 Mo; N to 2 Mo"}, "at_the_top": {"bonds_to_the_slab_Å": {"Mo1–Mo(s)": [2.78, 2.8, 2.83, 2.91], "I2–Mo(s)": [2.78, 3.18], "I3–Mo(s)": [2.77, 3.37], "N5–Mo(s)": [2.03]}, "own_bonds_Å": {"Mo1–I2": 3.27, "Mo1–I3": 3.27, "Mo1–I4": 3.08, "Mo1–N5": 1.74, "I4–H6": 1.64}, "bader_charge_e": -0.93, "bader_charges_e": {"Mo1": 0.8, "I2": -0.43, "I3": -0.43, "I4": 0.06, "N5": -0.96, "H6": 0.01}, "work_function_eV": {"clean": 4.15, "with_it": 3.82}, "d_band_centre_of_the_bonded_atoms_when_clean_eV": -0.28, "largest_move_of_a_slab_atom_Å": 0.17, "wavenumbers_cm-1": "228i 104i 48i 45i 16 30 42 45 61 80 118 121 121 139 264 450 814 2132"}}, "doubts": ["Some of these results are doubtful; see the notes after them."], "notes_on_the_results": {"doubts": ["Mo(NH)I3* had the program's warning on its electronic state: density in vacuum."]}, "run_times": ["a search for a fragment's poses with the learned potential PET-MAD (114 atoms): 1,048 s on 16 vCPUs (AMD EPYC).", "a search for a step's saddles with the learned potential PET-MAD (114 atoms): 4,330 s on 16 vCPUs (AMD EPYC).", "rev-vdW-DF2 search for a saddle and its ends in our DFT code, with the learned potential PET-MAD choosing the steps (114 atoms): 12,071 s on 16 vCPUs (Intel Xeon).", "rev-vdW-DF2 relaxation of a slab in our DFT code (108 atoms): 56 s on 16 vCPUs (AMD EPYC).", "rev-vdW-DF2 single point on a slab in our DFT code, with a search for lower electronic states, 3 runs (108 to 114 atoms): 31 to 2,143 s each on 16 vCPUs (AMD EPYC, Intel Xeon).", "r²SCAN+rVV10 single point on a slab in our DFT code, with a search for lower electronic states, 2 runs (108 to 114 atoms): 227 to 547 s each on 16 vCPUs (AMD EPYC, Intel Xeon).", "optB88-vdW single point on a slab in our DFT code, with a search for lower electronic states, 2 runs (108 to 114 atoms): 95 to 125 s each on 16 vCPUs (Intel Xeon).", "RPBE single point on a slab in our DFT code, with a search for lower electronic states, 2 runs (108 to 114 atoms): 60 to 122 s each on 16 vCPUs (AMD EPYC, Intel Xeon).", "searches for saddles and their ends with a learned potential, and not DFT (114 atoms): 38 s on one shared H100.", "rev-vdW-DF2 force constants of an adsorbate by finite differences in our DFT code (114 atoms): 1,416 s on 16 vCPUs (Intel Xeon)."]}